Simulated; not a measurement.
{"formula": "K3La2BiS6", "space_group": "C2/m", "property": "refractive index and optical absorption", "method": {"name": "r²SCAN+rVV10 by independent particles, moved to HSE06's gap, without excitons, local fields, phonons or spin–orbit coupling", "program": "dft", "known_error": "In our tests on 54 crystals with direct gaps over 1.2 eV, it missed the refractive index measured below the gap by 3% on average, while Abbe numbers were about a quarter too high, and absorption near the edge was often only half the measured."}, "notes": ["If p, d or f levels of Bi form a band edge, spin–orbit coupling mixes them, which can brighten a weak or forbidden transition, though not one that parity forbids, and can shrink the spread between polarisations. r²SCAN+rVV10 misplaces the f levels of La, so the transitions from or to them are unreliable.", "The onsets share the error of HSE06's gap. In our tests on 56 compounds of Tl, Pb or Bi, HSE06 without spin–orbit coupling missed the measured gap by 0.5 eV on average, and was usually too wide.", "Coordinates of k are in the reciprocal axes of the conventional cell.", "The remaining notes are on the crystal's structure and ground state.", "Without spin–orbit coupling, the gap in r²SCAN+rVV10 of a compound of Pb, Bi or Po can be far wider than the real one, as it is in PbTe and Bi₂Te₃.", "With spin–orbit coupling a gap in r²SCAN+rVV10 is usually too narrow, so it needn't be nearer the real one than the gap without."], "caution": "Some of these results are doubtful; see the notes after them.", "structure": {"cell": {"a": 7.305, "b": 12.651, "c": 7.673, "beta": 108.49}, "sites": [["K", "2a", 0, 0, 0], ["K", "4g", 0, 0.3346, 0], ["La", "4h", 0, 0.1668, 0.5], ["Bi", "2d", 0, 0.5, 0.5], ["S", "4i", 0.2418, 0, 0.7124], ["S", "8j", 0.2355, 0.3355, 0.7131]], "relaxed_in": "r²SCAN+rVV10", "starting_structure": "a calculated one from the Alexandria database"}, "values": {"refractive_index_at_long_wavelengths": 2.31, "electronic_permittivity": 5.34, "refractive_index_at_589_nm": 2.45, "refractive_index_at_589_nm_by_polarisation": {"perpendicular to the ab plane": 2.32, "along a": 2.52, "along b": 2.52}, "birefringence_at_long_wavelengths": 0.156, "birefringence_at_589_nm": 0.2, "abbe_number": 12, "onset_of_direct_absorption_at_1_per_μm_eV": 3.79, "onset_above_band_gap_eV": 0.18, "onset_of_direct_absorption_at_10_per_μm_eV": 3.96, "direct_absorption_at_589_nm_per_μm": 0, "efficiency_of_an_ideal_solar_cell_0.5_μm_thick_by_direct_absorption_percent": 0.3}, "ground_state": {"method": "r²SCAN+rVV10", "program": "dft", "energy_above_hull_meV_per_atom": 0, "magnetic_order": "none"}, "notes_on_the_results": {"notes": ["Every transition is moved up by 0.50 eV, which makes the least direct gap 3.79 eV, as in HSE06. The band gap in HSE06 is 3.60 eV, and without phonons nothing is absorbed between the two.", "The transition across r²SCAN+rVV10's least direct gap, at a point near k = (0, 0.77, 0), is weak: its Kane energy 2|p|²/m is 0.40 eV, as a mean over polarisations. The first transition at that point whose mean Kane energy is 1 eV or more lies 0.30 eV higher.", "Some polarisation reaches 1 per μm at 3.79 eV, and at 3.93 eV all of them do, a spread of 0.14 eV. The first polarisation lies along b and the last perpendicular to the ab plane, 90° apart.", "Up to 11 eV, the mean ε₂, smoothed by 0.1 eV, has peaks of 12 at 4.9 eV and 6.1 at 7.5 eV.", "Spin–orbit coupling, which is left out, narrows the least direct gap by 0.59 eV, and may move the onsets by as much. A solar cell's efficiency could be far from this one."]}, "run_times": {"this_property": ["HSE06 single point with band energies (12 atoms, 3×3×3 k-mesh, bands at 7 k-points): 18 s on 16 vCPUs (AMD EPYC).", "r²SCAN+rVV10 single point with independent-particle optics (12 atoms, 60 k-points, 30-point k-mesh for the optics, 134 bands, k·p interpolation between the k-points): 51 s on 4 vCPUs (AMD EPYC).", "r²SCAN+rVV10 single point with independent-particle optics (12 atoms, 60 k-points, 1 k-point for the optics, 50 empty bands): 20 s on 4 vCPUs (AMD EPYC).", "Together these used 9.5 vCPU-minutes."]}}